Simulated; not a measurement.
{"formula": "NdS2", "space_group": "P2_1/c", "property": "refractive index and optical absorption", "method": {"name": "r²SCAN by independent particles, moved to HSE06's gap, without excitons, local fields, phonons or spin–orbit coupling", "program": "our DFT code"}, "notes": ["Local fields, which are strong in a molecule or a molecular ion, would lower the index most along its bonds, and can halve the birefringence. The 4f electrons of Nd are held in the core, so every transition from or to them is missing, and the real crystal can absorb light below these onsets.", "The onsets share the error of HSE06's gap. In our tests on six semiconductors with 4f electrons in the core, HSE06's gap was narrower than the measured one, mostly an edge of absorption, by 0.35 eV on average and by up to 0.6.", "The remaining notes are on the crystal's structure and ground state.", "Nd is calculated as trivalent, with its 4f electrons held in the core, so their moment and levels are left out. Its PAW file is pslibrary's, regenerated with an added f projector that was set by agreement with VASP."], "caution": "Some of these results are doubtful; see the notes after them.", "values": {"refractive_index_at_long_wavelengths": 2.79, "electronic_permittivity": 7.8, "refractive_index_at_589_nm": 3.07, "refractive_index_at_589_nm_by_polarisation": {"at 3° from a": 2.81, "along b": 3.06, "nearly perpendicular to the ab plane": 3.33}, "birefringence_at_long_wavelengths": 0.339, "birefringence_at_589_nm": 0.523, "abbe_number": null, "onset_of_direct_absorption_at_1_per_μm_eV": 2.56, "onset_above_band_gap_eV": 1.48, "onset_of_direct_absorption_at_10_per_μm_eV": 2.91, "direct_absorption_at_589_nm_per_μm": 0.084, "efficiency_of_an_ideal_solar_cell_0.5_μm_thick_by_direct_absorption_percent": 4.8}, "structure": {"cell": {"a": 8.13, "b": 4.052, "c": 8.074, "beta": 90.05}, "sites": [["Nd", "4e", 0.2244, 0.2099, 0.3704], ["S", "4e", 0.1328, 0.7383, 0.1255], ["S", "4e", 0.4973, 0.6545, 0.3928]], "relaxed_in": "r²SCAN", "starting_structure": "a calculated one from the Materials Project"}, "ground_state": {"method": "r²SCAN", "program": "our DFT code", "energy_above_hull_meV_per_atom": 0, "magnetic_order_without_4f_moments": "none"}, "notes_on_the_results": {"notes": ["Every transition is moved up by 0.47 eV, which makes the least direct gap 1.74 eV, as in HSE06. The band gap in HSE06 is 1.08 eV, and without phonons nothing is absorbed between the two.", "The transition across r²SCAN's least direct gap, at Γ, is forbidden or nearly so: its Kane energy 2|p|²/m is under 0.01 eV. The first transition at that point whose mean Kane energy is 1 eV or more lies 1.48 eV higher.", "Direct absorption that is under 1 per μm, but can still matter in a thick piece, begins at the least direct gap of 1.74 eV.", "Some polarisation reaches 1 per μm at 2.46 eV, and at 2.71 eV all of them do, a spread of 0.26 eV. The first polarisation lies at 36° from a and the last at 42° from c, 83° apart.", "Up to 9 eV, the mean ε₂, smoothed, has peaks of 6.7 at 3.2 eV and 12 at 5.9 eV.", "Light of 589 nm lies above the direct gap, so the index there is the real part of a complex one, which we haven't tested and which can change fast with the wavelength. The mean index rises by 0.3116 from 656 to 486 nm, for an Abbe number of 6.7, which doesn't count, since the crystal absorbs at or near those wavelengths.", "Sunlight (AM1.5G) offers 44.6 mA/cm² above the band gap of 1.08 eV, of which a film 500 nm thick on a mirror, with no reflection at its front, absorbs 7.0 by direct transitions. With only the radiative loss of a perfect absorber with that gap, a film's efficiency would be 4.8%. With so indirect a gap a real film also absorbs with a phonon's help, as silicon does, and could be far more efficient.", "The remaining notes are on the crystal's structure and ground state.", "At its size, the gap in r²SCAN is typically 20 to 40% too narrow, by our tests, and can be under half the real one."], "on_the_method": {"known_error": "We have no test with 4f electrons held in the core, and in our tests on 54 other crystals with direct gaps over 1.2 eV, it missed the refractive index measured below the gap by 3% on average."}}, "run_times": {"this_property": ["Our DFT code, HSE06 single point with band energies (12 atoms, 72 k-points, bands at 2 k-points): 3.0 min on 16 vCPUs (AMD EPYC).", "Our DFT code, r²SCAN single point with independent-particle optics, 2 runs (12 atoms, 108 k-points): 31 s (1 k-point for the optics, 38 empty bands) and 24 min (71 empty bands) on 4 vCPUs (AMD EPYC).", "Together these used 2.4 vCPU-hours."]}}